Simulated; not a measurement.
{"formula": "LaPd2Al2", "space_group": "I4/mmm", "property": "optical response and colour of a metal", "method": {"name": "r²SCAN", "program": "dft", "known_error": "In our tests on 21 metals, its reflectance near 633 nm missed the measured one by 4 percentage points in the median, but by 19 to 28 in copper, TiN and AuAl₂, and in an earlier test by 38 in VN."}, "notes": ["The spectrum is that of independent particles, without local fields or spin–orbit coupling. The free electrons' damping isn't calculated, but taken as 0.1 eV. The transitions between bands are smeared by 0.1 eV, and their lifetimes, which would smooth peaks and dips, are left out.", "A reflectance is a flat surface's at normal incidence, and the colour is that of its mirror reflection in daylight. They and ε are means over polarisations. The film is free-standing and has that mean ε, and the sunlight is AM1.5G. The sphere is far smaller than the wavelength, and a value for a range is a mean over photon energy.", "r²SCAN misplaces the f levels of La, so the transitions from or to them are unreliable.", "The lowest plasmon is taken as the first energy at which ε₁ rises through zero with an ε₂ under 2, or under 5 if that zero is sharp. The strongest peak of energy loss can lie far higher. Over 8 eV ε₁ often grazes zero, so the plasmon can be many eV wide, and another zero could have counted. Its energy hasn't been tested against measurement."], "caution": "The crystal's structure or ground state is in some doubt; see the notes after the results.", "values": {"unscreened_plasma_energy_of_free_electrons_eV": 5.41, "least_unscreened_plasma_energy_over_polarisations_eV": 5.2, "polarisation_of_plasmon_and_onset": "none, as they are those of the mean ε", "lowest_plasmon_eV": 12.76, "interband_onset_eV": null, "reflectance_percent": {"450 nm": 44, "550 nm": 54, "633 nm": 63, "650 nm": 65}, "permittivity_at_633_nm": {"ε1": -6.1, "ε2": 7.6}, "interband_ε2": {"0.5 eV": 88, "0.75 eV": 66, "1 eV": 26, "1.25 eV": 12, "1.5 eV": 7.3, "2 eV": 7.7, "3 eV": 5.2, "5 eV": 7.3}, "plasmonic_quality_−ε1/ε2_at_633_nm": 0.79, "colour_CIELAB": {"L*": 79, "a*": 3, "b*": 13, "C*": 13}, "sunlight_absorbed_by_an_opaque_piece_percent": 30, "daylight_through_a_10_nm_film_percent": 46, "width_of_hyperbolic_range_eV": 0.0, "absorption_of_a_small_sphere_in_water_um2_per_um3": {"400 to 700 nm": 36, "700 to 1350 nm": 3.9}, "mean_interband_ε2_from_800_to_2500_nm": 37}, "structure": {"cell": {"a": 4.433, "c": 10.181}, "sites": [["La", "2a", 0, 0, 0], ["Pd", "4d", 0, 0.5, 0.25], ["Al", "4e", 0, 0, 0.3655]], "relaxed_in": "r²SCAN", "starting_structure": "a calculated one from the Alexandria database"}, "ground_state": {"method": "r²SCAN", "program": "dft", "energy_above_hull_meV_per_atom": 58, "magnetic_order": "none"}, "notes_on_the_results": {"notes": ["The free electrons' plasma energy is 5.41 eV (5.5 across c and 5.2 along c). The mean ε₁ first rises through zero at 3.20 eV, but with an ε₂ of 5.0 that is too damped to count as a plasmon. With such a loss a zero counts only if its width is under a fifth of its energy, and this one's width is 2.11 eV. The lowest zero that is sharp, or has little loss, is the plasmon at 12.76 eV.", "Up to 8 eV, the mean ε₂ of the transitions between bands has local peaks of 8.0 at 2.1 eV and 8.6 at 4.7 eV. It is already over 1 at 0.3 eV, the lowest energy that is looked at, so no onset is given. A clear window, in which it stays under 1 just above the plasmon, is looked for only where the plasmon lies under 5 eV.", "At 633 nm, by axis, ε is −5.2 + 9.6i across c and −7.9 + 3.8i along c. Depending on the polarisation, it reflects 56% across c and 76% along c, a contrast of 21 points by the unrounded values.", "Between 0.5 and 5 eV, a small sphere of it in water absorbs with its most prominent peak at 2.80 eV, where its cross-section for each volume is 49 μm² per μm³ and ε is −2.9 + 5.7i for the polarisation that absorbs most. The sphere's plasmon needs ε₁ near −3.5 and a small ε₂.", "From 4.76 eV to 5.36 eV, ε₁ is negative for one polarisation and positive for another, and that is the widest of several such stretches. But to count as hyperbolic it has to be larger in size than ε₂ in both, and no such range is 0.05 eV wide. Within that stretch it comes nearest at 5.14 eV, where ε is −0.95 + 7.1i across c and 0.95 + 7.2i along c.", "The remaining notes are on the crystal's structure and ground state.", "Another structure of this formula, one from the Materials Project in space group P4/nmm, lies 56 meV per atom below the crystal."]}, "run_times": {"this_property": ["r²SCAN single point with independent-particle optics (5 atoms, 600 k-points, 81 bands, k·p interpolation between the k-points): 1.8 min on 4 vCPUs (Intel Xeon)."]}}